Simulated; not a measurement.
{"formula": "MgAuGa5", "space_group": "P4/mmm", "property": "orbital make-up of the electronic states", "method": {"name": "r²SCAN, with Löwdin's projections of the states", "program": "our DFT code", "known_error": "In our tests on 61 crystals, our DFT code and VASP agreed within 0.05 eV on a centre and 1 point on a share nine times in ten, but another choice of orbitals often changes a share by 10 to 60% of itself, and typically moves a centre by 0.1 eV, or by 0.3 for an early metal's d and 0.7 for a metal's p."}, "notes": ["Our DFT code projects the states on free atoms' orbitals, made orthogonal by Löwdin's method, and our own script averages over energy, so counts and shares are approximate.", "A shell's centre is the mean energy of the middle 80% of its filled states, over all its element's atoms, and its marks are the means around their 10% and 90% points. Its count includes its share of the bonds, so a formally empty shell has one too.", "Energies are from the Fermi level, and states are counted down to −12 eV, or −17 for Ga 4s and Ga 4p. A shell may have gaps between its marks, so its centre is a mean and needn't be a level. Weight in a distant band can pull a mark far out, and the centre too.", "Densities of states are of both spins, and are converged to about 5%, except beside narrow peaks and in dips. Those at the Fermi level are averaged over about 0.1 eV, so beside a steep edge they take in its tail.", "The rest of the states lies in shells that aren't named, such as most elements' outer s, or in no orbital, as between the atoms. Most metals' empty p shells aren't projected on, so their neighbours' counts and shares take in part of that weight.", "These states are calculated without spin–orbit coupling, which would split Au 5d."], "structure": {"cell": {"a": 4.379, "c": 6.782}, "sites": [["Mg", "1a", 0, 0, 0], ["Au", "1b", 0, 0, 0.5], ["Ga", "1c", 0.5, 0.5, 0], ["Ga", "4i", 0, 0.5, 0.2754]], "relaxed_in": "r²SCAN", "starting_structure": "a calculated one from the Alexandria database"}, "values": {"filled_shells": {"Au 5d": {"electrons_per_atom": 9.5, "centre_eV": -5.93, "lower_mark_eV": -7.2, "upper_mark_eV": -4.1}, "Ga 4s": {"electrons_per_atom": 1.3, "centre_eV": -5.99, "lower_mark_eV": -9.9, "upper_mark_eV": -1.2}, "Ga 4p": {"electrons_per_atom": 2.1, "centre_eV": -4.09, "lower_mark_eV": -8.7, "upper_mark_eV": -0.8}}, "states_at_the_fermi_level_per_eV_per_atom": 0.36, "mean_states_per_eV_per_atom_in_ranges_from_the_fermi_level": {"−1.5 to 0 eV": 0.32, "−0.3 to 0 eV": 0.34, "0 to 0.3 eV": 0.35, "0 to 1.5 eV": 0.36}, "shares_at_the_fermi_level_percent": {"Ga 4p": 58, "Ga 4s": 27, "Au 5d": 5, "the rest": 11}, "states_at_the_fermi_level_per_eV_per_atom_of_its_element": {"Au 5d": 0.12, "Ga 4s": 0.13, "Ga 4p": 0.29}}, "ground_state": {"method": "r²SCAN", "program": "our DFT code", "energy_above_hull_meV_per_atom": 148, "magnetic_order": "none"}, "notes_on_the_results": {"notes": ["Within 1.5 eV of the Fermi level the density of states, per eV and atom and averaged over about 0.1 eV, is highest (0.41) at +1.20 eV. Within 1.5 eV of the Fermi level it is lowest (0.29) at −1.00 eV."]}, "run_times": {"this_property": ["Our DFT code, r²SCAN single point with density of states (7 atoms, 384 k-points, 2,250-point k-mesh for the density of states): 33 s on 4 vCPUs (AMD EPYC)."]}}